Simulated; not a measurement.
{"formula": "Ba2Ru7O18", "space_group": "P-1", "property": "relaxed structure and formation energy", "method": {"name": "r²SCAN", "program": "dft", "known_error": "On oxides and halides in our tests, it missed measured formation enthalpies by 0.07 eV per atom and volumes by 1% on average. Its competing phases and elements may have used one too. Put on one zero, their energies agreed within 0.13 meV per atom in nine of ten, but about one magnetic run in fifty ended in another state."}, "notes": ["A learned potential took the relaxation's first steps, and DFT finished it. No distortion of lower symmetry was looked for, except any that an order of spins or orbitals brings, so the crystal may be unstable against one.", "The hull is built from a list of measured and predicted phases of these elements, in the same method. Most of those were relaxed by a learned potential and then loosely by DFT, which in a few left the potential's cell as it was.", "In our tests the cohesive energies of 22 transition metals missed by 0.4 eV per atom on average, and a compound carries its elements' errors in proportion.", "A label such as Ru1 counts that element's sites, in the structure's order.", "The formation energy is relative to bcc Ba, hcp Ru and O₂ molecules.", "Our list of phases has no other structure of this formula, so none was compared.", "A non-collinear magnetic order, of which none was calculated, may be lower.", "Its gap is called direct or indirect in the zone of the magnetic cell, which is twice as large as the crystal's primitive cell and folds its bands.", "The calculation leaves out spin–orbit coupling, which is strong on Ru, and can change or remove the moments, and with them the order and any gap.", "r²SCAN can choose the wrong magnetic order, or give one to a crystal that really has none."], "caution": "Some of these results are doubtful; see the notes after them.", "structure": {"cell": {"a": 6.775, "b": 7.16, "c": 7.506, "alpha": 93.48, "beta": 94.39, "gamma": 115.28}, "sites": [["Ba", "2i", 0.3192, 0.6909, 0.1254], ["Ru", "1a", 0, 0, 0], ["Ru", "2i", 0.1759, 0.3841, 0.6998], ["Ru", "2i", 0.1973, 0.8772, 0.6823], ["Ru", "2i", 0.3917, 0.2775, 0.3822], ["O", "2i", 0.085, 0.2675, 0.9146], ["O", "2i", 0.0868, 0.7688, 0.4458], ["O", "2i", 0.1, 0.1298, 0.2529], ["O", "2i", 0.0999, 0.6011, 0.7702], ["O", "2i", 0.2728, 0.9942, 0.9277], ["O", "2i", 0.2903, 0.1738, 0.612], ["O", "2i", 0.3169, 0.512, 0.4854], ["O", "2i", 0.4801, 0.5605, 0.81], ["O", "2i", 0.4927, 0.913, 0.6674]], "relaxed_in": "r²SCAN", "before_relaxation": {"source": "a calculated one from the Materials Project", "space_group": "P-1", "cell": {"a": 6.781, "b": 7.162, "c": 7.537, "alpha": 93.33, "beta": 93.84, "gamma": 115.86}, "sites": [["Ba", "2i", 0.3174, 0.6864, 0.1242], ["Ru", "1a", 0, 0, 0], ["Ru", "2i", 0.1762, 0.3785, 0.695], ["Ru", "2i", 0.1998, 0.8719, 0.6853], ["Ru", "2i", 0.3885, 0.2789, 0.3839], ["O", "2i", 0.0791, 0.269, 0.915], ["O", "2i", 0.088, 0.7683, 0.4473], ["O", "2i", 0.0977, 0.1327, 0.2523], ["O", "2i", 0.1036, 0.6016, 0.7688], ["O", "2i", 0.2762, 0.9991, 0.9282], ["O", "2i", 0.2877, 0.1672, 0.6162], ["O", "2i", 0.3201, 0.5153, 0.4787], ["O", "2i", 0.4792, 0.5589, 0.8094], ["O", "2i", 0.4928, 0.9125, 0.6682]]}}, "values": {"formation_energy_eV_per_atom": -1.512, "energy_above_hull_meV_per_atom": 0, "cohesive_energy_eV_per_atom": 5.19, "band_gap_eV": 0.2, "gap_is_direct": false, "least_direct_gap_eV": 0.24, "density_g_per_cm3": 6.46, "volume_Å3_per_atom": 12.09, "magnetic_order": "antiferromagnetic", "kind_of_order_is_decided_in_this_method": true, "net_moment_μB_per_formula_unit": 0.0, "dimensions_of_bonding": 3, "is_polar": false, "nearest_neighbours_Å": {"Ru–O": 1.86, "Ba–O": 2.72}, "neighbours": {"Ba": "12 O at 2.72 to 3.12 Å [BaO₁₂ anticuboctahedron]", "Ru1, Ru2, Ru3 and Ru4": "6 O at 1.86 to 2.09 Å [RuO₆ octahedron, uneven bonds, angles 77 to 101°]", "O1 and O4": "2 Ru at 1.88 to 1.97 Å (129 to 136° apart) and 2 Ba at 2.85 to 3.02 Å", "O2 and O9": "2 Ru at 1.86 to 1.92 Å (132 to 142° apart) and 1 Ba at 2.86 to 3.12 Å", "O3": "3 Ru (1 at 1.94, 1 at 1.99 and 1 at 2.09 Å)", "O5 and O8": "2 Ru at 1.91 to 1.98 Å (102 to 104° apart) and 2 Ba at 2.72 to 2.94 Å", "O6 and O7": "3 Ru at 1.98 to 2.07 Å and 1 Ba at 2.93 to 3.06 Å"}, "shortest_distances_of_other_pairs_Å": {"Ru–Ru": 3.04, "Ba–Ru": 3.53}, "lowest_mixture_of_other_formulas": [{"formula": "BaRu2O6", "space_group": "P-31m", "share_of_atoms": 0.667, "formation_energy_eV_per_atom": -1.666, "structure_is_by_analogy": true}, {"formula": "RuO2", "space_group": "P4_2/mnm", "share_of_atoms": 0.333, "formation_energy_eV_per_atom": -1.193, "structure_is_from": "the Materials Project"}], "energy_above_that_mixture_meV_per_atom": -4}, "notes_on_the_results": {"notes": ["Through its 12 O, Ba shares faces with 1 Ba and 3 Ru, edges with 2 Ba and 5 Ru, and corners with 7 Ru. Through its 6 O, each Ru shares faces with 0 to 2 Ba, edges with 1 to 2 Ba and 1 to 3 Ru, and corners with 1 to 4 Ba and 4 to 6 Ru (Ru–O–Ru 127 to 142°).", "The relaxed crystal is itself among the listed phases, one from the Materials Project, and the Materials Project or the COD lists a sample in its space group.", "Against the structure on which the magnetic orders were first compared, the lowest one's relaxation shifts atoms by up to 0.07 Å.", "Without a U, the gap in r²SCAN of a compound with moments on an open d shell can be several times too narrow."]}, "run_times": {"relaxation_and_ground_state": ["The learned potential PET-MAD, first guess at the structure, which DFT may not use (27 atoms): 14 s on 4 vCPUs (Intel Xeon).", "r²SCAN single point, 13 runs (27 atoms, spin-polarised): from 86 s to 16 min (both of those: 120 k-points, light settings) on 16 vCPUs (AMD EPYC), summing to 98 min.", "r²SCAN single point, 9 runs (54 atoms, 60 k-points, spin-polarised, light settings): 3.4 to 6.9 min each on 32 vCPUs (AMD EPYC), summing to 45 min.", "r²SCAN relaxation, 6 runs (spin-polarised): from 2.0 min (27 atoms, 140 k-points, 8 steps) to 4.1 min (54 atoms, 72 k-points, 9 steps) on 16 vCPUs (AMD EPYC), summing to 18 min.", "r²SCAN single point, 38 runs: from 9 s (27 atoms, 120 k-points, light settings) to 91 s (27 atoms, 120 k-points, spin-polarised, light settings) on 16 vCPUs, summing to 27 min.", "r²SCAN single point, with its SCF unconverged, 9 runs (54 atoms, 60 k-points, spin-polarised, light settings): 3.1 to 5.7 min each on 16 vCPUs (AMD EPYC), summing to 42 min.", "r²SCAN relaxation (54 atoms, 72 k-points, spin-polarised, 8 steps): 15 min on 16 vCPUs (AMD EPYC).", "r²SCAN relaxation (27 atoms, 140 k-points, spin-polarised, 2 steps): 7.6 min on 32 vCPUs (AMD EPYC).", "r²SCAN relaxation, with its SCF unconverged (27 atoms, 140 k-points, spin-polarised): 4.0 min on 16 vCPUs (AMD EPYC).", "r²SCAN single point with band energies, 2 runs (54 atoms, 90 k-points, spin-polarised): 2.9 min (bands at 76 k-points) and 3.2 min (bands at 156 k-points) on 16 vCPUs (AMD EPYC).", "Together these used 84 vCPU-hours."]}}